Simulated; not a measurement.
{"formula": "Ca2ScPt4Ge3", "space_group": "P-4m2", "property": "plasma frequency and Fermi velocity", "method": {"name": "r²SCAN", "program": "The DFT code and BoltzTraP2 26.3.1", "known_error": "In our tests on 28 metals, its plasma frequencies missed the measured ones by 13% in the median and were mostly too high, most of all in the magnets Fe and FeSn, at 1.7 and 2.6 times the measured."}, "notes": ["BoltzTraP2 interpolated the bands from 693 irreducible k-points. The sums over the Fermi surface are at 300 K, without spin–orbit coupling. The plasma frequency is Drude's, unscreened. All electrons are taken to have one mean free path λ, which isn't calculated. Correlations that make electrons heavier are left out."], "values": {"plasma_frequency_eV": 3.17, "rms_fermi_velocity_1e5_m_per_s": 3.68, "resistivity_times_mean_free_path_1e-16_ohm_m2": 19.0, "lowest_plasma_frequency_eV": 2.92, "highest_plasma_frequency_eV": 3.29, "resistivity_times_mean_free_path_along_best_axis_1e-16_ohm_m2": 17.1, "resistivity_times_mean_free_path_along_worst_axis_1e-16_ohm_m2": 24.5}, "structure": {"cell": {"a": 4.163, "c": 11.052}, "sites": [["Ca", "2g", 0, 0.5, 0.2636], ["Sc", "1a", 0, 0, 0], ["Pt", "1c", 0.5, 0.5, 0.5], ["Pt", "1d", 0, 0, 0.5], ["Pt", "2g", 0, 0.5, 0.8508], ["Ge", "1b", 0.5, 0.5, 0], ["Ge", "2g", 0, 0.5, 0.6311]], "relaxed_in": "r²SCAN", "starting_structure": "a calculated one from the Alexandria database"}, "ground_state": {"method": "r²SCAN", "program": "dft", "energy_above_hull_meV_per_atom": 58, "magnetic_order": "none"}, "notes_on_the_results": {"notes": ["The plasma frequency is 3.29 eV in the ab plane and 2.92 along c, with a root mean square of 3.17. On their own k-mesh, these sums have 0.54 states per eV and atom at the Fermi level.", "The resistivity times λ is 17.1 × 10⁻¹⁶ Ω m² in the ab plane and 24.5 along c, with a harmonic mean of 19.0."]}, "run_times": {"this_property": ["r²SCAN single point with band energies (10 atoms, 256 k-points, bands at 50 k-points): 17 s on 4 vCPUs (AMD EPYC).", "r²SCAN single point with band energies, 6 runs (10 atoms, 256 k-points): from 14 s (bands at 115 k-points) to 40 s (bands at 693 k-points) on 16 vCPUs (AMD EPYC), summing to 2.6 min.", "BoltzTraP2, band interpolation and Boltzmann transport, 4 runs (10 atoms, 7 bands): from 3 s (50 irreducible k-points) to 5 s (693 irreducible k-points) on 4 vCPUs (AMD EPYC), summing to 17 s.", "Together these used 44 vCPU-minutes."]}}